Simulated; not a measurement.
{"formula": "EuAg2Te2", "space_group": "P-3m1", "property": "electric field gradients and quadrupole couplings", "method": {"name": "r²SCAN+rVV10", "program": "dft", "known_error": "In our tests on 74 crystals, none a known magnet or with a U, 83 quadrupole couplings lay typically 10% from the measured ones, but small ones can be far off, and in four salts with nearly degenerate d orbitals Fe's Mössbauer splittings were mostly 1.6 to 3 times too large."}, "notes": ["The gradients are for atoms at rest. Vzz is the tensor's principal value of largest size. A coupling is the size of eQVzz/h, for the isotope's tabulated quadrupole moment Q (Stone, IAEA, INDC(NDS)-0833, 2021).", "Spin–orbit coupling is left out, which can move the gradients at and beside Eu and Te. In our tests it moved some heavy elements' by next to nothing, and Bi's in Bi₂Se₃ by over half.", "We haven't compared a gradient at Eu with measurement, so the known error doesn't cover it.", "The gradients are those of the magnetic state, whose order, uneven filling of the orbitals or slight distortion can give a site a gradient or an asymmetry that the structure's symmetry forbids. Where it makes a site's atoms differ, the largest is given. An NQR line leaves out the hyperfine field of that order, which would split it.", "The remaining notes are on the crystal's structure and ground state.", "r²SCAN can make the volume of a compound of divalent Eu 5% too small.", "r²SCAN puts europium's filled 4f states too high, so the real gap may be much wider than r²SCAN's.", "The ground state's two gaps alone don't show whether spin–orbit coupling has inverted the bands.", "With spin–orbit coupling a gap in r²SCAN+rVV10 is usually too narrow, unless the bands are inverted, so it needn't be nearer the real one than the gap without.", "r²SCAN+rVV10 can choose the wrong magnetic order, or give one to a crystal that really has none."], "caution": "The crystal's structure or ground state is in some doubt; see the notes after the results.", "structure": {"cell": {"a": 4.633, "c": 7.537}, "sites": [["Ag", "2d", "1/3", "2/3", 0.3769], ["Eu", "1a", 0, 0, 0], ["Te", "2d", "1/3", "2/3", 0.757]], "relaxed_in": "r²SCAN+rVV10", "starting_structure": "a calculated one from the Alexandria database"}, "values": {"sites": {"Ag": {"Vzz_1e21_V_per_m2": -0.32, "asymmetry": 0.0}, "Eu": {"Vzz_1e21_V_per_m2": 1.03, "asymmetry": 0.0, "Vzz_axis": "along c", "isotope": "151Eu", "quadrupole_coupling_size_MHz": 22.5, "highest_NQR_line_MHz": 6.74}, "Te": {"Vzz_1e21_V_per_m2": 1.26, "asymmetry": 0.0}}}, "ground_state": {"method": "r²SCAN+rVV10", "program": "dft", "energy_above_hull_meV_per_atom": 15, "magnetic_order": "ferromagnetic", "kind_of_order_is_decided_in_this_method": false}, "notes_on_the_results": {"notes": ["The remaining notes are on the crystal's structure and ground state.", "Learned potentials relaxed some other structures of this formula and put them higher, and DFT didn't calculate them, so one may still be lower.", "The magnetic order is undecided, since the lowest states are too close to rank with confidence.", "The gap depends on the order: in r²SCAN+rVV10 and on the same k-points, another state, with opposed spins and no net moment, has a gap that is 0.13 eV wider."]}, "run_times": {"this_property": ["r²SCAN+rVV10 single point with electric field gradients (5 atoms, 384 k-points, spin-polarised): 73 s on 4 vCPUs (Intel Xeon)."]}}